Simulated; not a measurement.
{"formula": "LaZnGa2", "space_group": "Pnma", "property": "plasma frequency and Fermi velocity", "method": {"name": "r²SCAN", "program": "The DFT code and BoltzTraP2 26.3.1", "known_error": "In our tests on 28 metals, its plasma frequencies missed the measured ones by 13% in the median and were mostly too high, most of all in the magnets Fe and FeSn, at 1.7 and 2.6 times the measured."}, "notes": ["BoltzTraP2 interpolated the bands from 2681 irreducible k-points. The sums over the Fermi surface are at 300 K, without spin–orbit coupling. The plasma frequency is Drude's, unscreened. All electrons are taken to have one mean free path λ, which isn't calculated. Correlations that make electrons heavier are left out."], "structure": {"cell": {"a": 14.346, "b": 4.278, "c": 11.102}, "sites": [["La", "4c", 0.048, 0.25, 0.2447], ["La", "4c", 0.2966, 0.25, 0.023], ["Zn", "4c", 0.0541, 0.25, 0.9488], ["Zn", "4c", 0.2955, 0.25, 0.3215], ["Ga", "4c", 0.0262, 0.25, 0.5423], ["Ga", "4c", 0.1172, 0.25, 0.7331], ["Ga", "4c", 0.2916, 0.25, 0.7378], ["Ga", "4c", 0.3711, 0.25, 0.5343]], "relaxed_in": "r²SCAN", "starting_structure": "a calculated one from the Alexandria database"}, "values": {"plasma_frequency_eV": 2.86, "rms_fermi_velocity_1e5_m_per_s": 4.34, "resistivity_times_mean_free_path_1e-16_ohm_m2": 28.0, "lowest_plasma_frequency_eV": 2.34, "highest_plasma_frequency_eV": 3.11, "resistivity_times_mean_free_path_along_best_axis_1e-16_ohm_m2": 24.1, "resistivity_times_mean_free_path_along_worst_axis_1e-16_ohm_m2": 40.7}, "ground_state": {"method": "r²SCAN", "program": "dft", "energy_above_hull_meV_per_atom": 39, "magnetic_order": "none"}, "notes_on_the_results": {"notes": ["The plasma frequency is 3.11 eV along c, 3.08 along b and 2.34 along a, with a root mean square of 2.86. On their own k-mesh, these sums have 0.35 states per eV and atom at the Fermi level.", "The resistivity times λ is 24.1 × 10⁻¹⁶ Ω m² along b, 24.4 along c and 40.7 along a, with a harmonic mean of 28.0."]}, "run_times": {"this_property": ["r²SCAN single point with band energies, 13 runs (32 atoms, 72 k-points): from 67 s (bands at 69 k-points) to 8.7 min (bands at 894 k-points) on 16 vCPUs, summing to 65 min.", "BoltzTraP2, band interpolation and Boltzmann transport, 6 runs (32 atoms, 12 bands): from 4 s (36 irreducible k-points) to 86 s (2,681 irreducible k-points) on 4 vCPUs (AMD EPYC), summing to 2.0 min.", "Together these used 17 vCPU-hours."]}}